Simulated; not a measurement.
{"formula": "Cd2P2O7·2H2O", "space_group": "P-1", "property": "orbital make-up of the electronic states", "method": {"name": "r²SCAN, with Löwdin's projections of the states", "program": "our DFT code", "known_error": "In our tests on 61 crystals, our DFT code and VASP agreed within 0.05 eV on a centre and 1 point on a share nine times in ten, but another choice of orbitals often changes a share by 10 to 60% of itself, and typically moves a centre by 0.1 eV, or by 0.3 for an early metal's d and 0.7 for a metal's p."}, "notes": ["Our DFT code projects the states on free atoms' orbitals, made orthogonal by Löwdin's method, and our own script averages over energy, so counts and shares are approximate.", "A shell's centre is the mean energy of the middle 80% of its filled states, over all its element's atoms, and its marks are the means around their 10% and 90% points. Its count includes its share of the bonds, so a formally empty shell has one too.", "What a shell has below the lowest energy that is counted, as in the 2s bands of N, O and F, is left out, so its count can be short.", "In our tests against measurement (in arXiv:1505.05245 and arXiv:2007.11150), r²SCAN put the d states of Zn and Cd 1.6 to 3.2 eV too high.", "Energies are from the valence-band top, and states are counted down to −12 eV, or −17 for Cd 4d. A shell may have gaps between its marks, so its centre is a mean and needn't be a level. Weight in a distant band can pull a mark far out, and the centre too.", "The shares of the highest filled and the lowest empty state are means over any states that are degenerate with them. Those within 0.3 eV can differ, since a flatter band nearby can outweigh that state.", "The remaining notes are on the crystal's structure and ground state.", "The gap in r²SCAN is typically 20 to 30% too narrow, by our tests."], "caution": "Some of these results are doubtful; see the notes after them.", "structure": {"cell": {"a": 6.591, "b": 7.322, "c": 8.018, "alpha": 84.87, "beta": 76.38, "gamma": 72.57}, "sites": [["Cd", "2i", 0.1967, 0.2415, 0.0144], ["Cd", "2i", 0.2477, 0.6367, 0.2519], ["H", "2i", 0.1577, 0.2786, 0.5192], ["H", "2i", 0.1745, 0.0479, 0.356], ["H", "2i", 0.178, 0.101, 0.6428], ["H", "2i", 0.4078, 0.9794, 0.243], ["P", "2i", 0.2335, 0.5167, 0.6851], ["P", "2i", 0.3261, 0.7943, 0.8561], ["O", "2i", 0.0021, 0.5327, 0.7888], ["O", "2i", 0.091, 0.1747, 0.5622], ["O", "2i", 0.1471, 0.7647, 0.007], ["O", "2i", 0.2548, 0.9919, 0.2441], ["O", "2i", 0.2618, 0.4756, 0.4991], ["O", "2i", 0.2736, 0.724, 0.6896], ["O", "2i", 0.3145, 0.0045, 0.8163], ["O", "2i", 0.3949, 0.3717, 0.7753], ["O", "2i", 0.448, 0.3236, 0.1259]], "relaxed_in": "r²SCAN", "starting_structure": "a guess, made by putting other elements into another crystal's structure, and relaxing or resizing it with learned potentials"}, "values": {"filled_shells": {"Cd 4d": {"electrons_per_atom": 10.0, "centre_eV": -5.81, "lower_mark_eV": -6.6, "upper_mark_eV": -3.9}, "H 1s": {"electrons_per_atom": 0.4, "centre_eV": -6.72, "lower_mark_eV": -7.5, "upper_mark_eV": -3.9}, "P 3p": {"electrons_per_atom": 1.1, "centre_eV": -5.03, "lower_mark_eV": -8.4, "upper_mark_eV": -2.2}, "O 2p": {"electrons_per_atom": 5.1, "centre_eV": -2.96, "lower_mark_eV": -6.9, "upper_mark_eV": -0.5}}, "shares_within_0.3_eV_of_the_valence_band_top_percent": {"O 2p": 96, "Cd 4d": 3, "the rest": 1}, "shares_within_0.3_eV_of_the_conduction_band_bottom_percent": {"H 1s": 9, "O 2p": 5, "the rest": 86}, "shares_of_the_highest_filled_state_percent": {"O 2p": 96, "Cd 4d": 3, "the rest": 1}, "shares_of_the_lowest_empty_state_percent": {"H 1s": 9, "O 2p": 3, "the rest": 88}}, "ground_state": {"method": "r²SCAN", "program": "our DFT code", "energy_above_hull_meV_per_atom": 0, "magnetic_order": "none"}, "notes_on_the_results": {"notes": ["The rest of the states lies in shells that aren't named, such as most elements' outer s, or in no orbital, as between the atoms. At the conduction-band bottom it is so large that the named shells are a poor description. Most metals' empty p shells aren't projected on, so their neighbours' counts and shares take in part of that weight."]}, "run_times": {"this_property": ["Our DFT code, r²SCAN single point with density of states (34 atoms, 4×4×4 k-mesh, 504-point k-mesh for the density of states): 2.2 min on 16 vCPUs (Intel Xeon)."]}}